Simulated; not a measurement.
{"formula": "Hf2Ru5ZnB2", "space_group": "P4/mbm", "property": "orbital make-up of the electronic states", "method": {"name": "r²SCAN, with Löwdin's projections of the states", "program": "our DFT code", "known_error": "In our tests on 61 crystals, our DFT code and VASP agreed within 0.05 eV on a centre and 1 point on a share nine times in ten, but another choice of orbitals often changes a share by 10 to 60% of itself, and typically moves a centre by 0.1 eV, or by 0.3 for an early metal's d and 0.7 for a metal's p."}, "notes": ["Our DFT code projects the states on free atoms' orbitals, made orthogonal by Löwdin's method, and our own script averages over energy, so counts and shares are approximate.", "A shell's centre is the mean energy of the middle 80% of its filled states, over all its element's atoms, and its marks are the means around their 10% and 90% points. Its count includes its share of the bonds, so a formally empty shell has one too.", "In our tests against measurement (in arXiv:1505.05245 and arXiv:2007.11150), r²SCAN put the d states of Zn and Cd 1.6 to 3.2 eV too high.", "Energies are from the Fermi level, and states are counted down to −12 eV, or −17 for Hf 5d, Zn 3d and B 2p. A shell may have gaps between its marks, so its centre is a mean and needn't be a level. Weight in a distant band can pull a mark far out, and the centre too.", "Densities of states are of both spins, and are converged to about 5%, except beside narrow peaks and in dips. Those at the Fermi level are averaged over about 0.1 eV, so beside a steep edge they take in its tail.", "The rest of the states lies in shells that aren't named, such as most elements' outer s, or in no orbital, as between the atoms. Most metals' empty p shells aren't projected on, so their neighbours' counts and shares take in part of that weight.", "These states are calculated without spin–orbit coupling, which would split Hf 5d."], "structure": {"cell": {"a": 9.263, "c": 3.066}, "sites": [["Hf", "4g", 0.1754, 0.6754, 0], ["Ru", "2c", 0, 0.5, 0.5], ["Ru", "8j", 0.0714, 0.2149, 0.5], ["Zn", "2a", 0, 0, 0], ["B", "4g", 0.3746, 0.8746, 0]], "relaxed_in": "r²SCAN", "starting_structure": "a calculated one from the Alexandria database"}, "values": {"filled_shells": {"Hf 5d": {"electrons_per_atom": 2.8, "centre_eV": -2.78, "lower_mark_eV": -5.9, "upper_mark_eV": -0.6}, "Ru 4d": {"electrons_per_atom": 7.4, "centre_eV": -2.52, "lower_mark_eV": -5.3, "upper_mark_eV": -0.5}, "Zn 3d": {"electrons_per_atom": 9.9, "centre_eV": -6.93, "lower_mark_eV": -7.2, "upper_mark_eV": -6.3}, "B 2p": {"electrons_per_atom": 2.5, "centre_eV": -4.04, "lower_mark_eV": -6.0, "upper_mark_eV": -1.3}}, "states_at_the_fermi_level_per_eV_per_atom": 0.69, "mean_states_per_eV_per_atom_in_ranges_from_the_fermi_level": {"−1.5 to 0 eV": 0.97, "−0.3 to 0 eV": 0.82, "0 to 0.3 eV": 0.52, "0 to 1.5 eV": 0.33}, "shares_at_the_fermi_level_percent": {"Ru 4d": 75, "Hf 5d": 12, "B 2p": 3, "Zn 3d": 1, "the rest": 9}, "states_at_the_fermi_level_per_eV_per_atom_of_its_element": {"Hf 5d": 0.41, "Ru 4d": 1.03, "Zn 3d": 0.067, "B 2p": 0.11}}, "ground_state": {"method": "r²SCAN", "program": "our DFT code", "energy_above_hull_meV_per_atom": 0, "magnetic_order": "none"}, "notes_on_the_results": {"notes": ["Within 1.5 eV of the Fermi level the density of states, per eV and atom and averaged over about 0.1 eV, is highest (1.14) at −1.35 eV. Within 1.5 eV of the Fermi level it is lowest (0.18) at +1.30 eV."]}, "run_times": {"this_property": ["Our DFT code, r²SCAN single point with density of states (20 atoms, 192 k-points, 1,029-point k-mesh for the density of states): 50 s on 16 vCPUs (Intel Xeon)."]}}